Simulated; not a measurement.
{"formula": "La6CoAu2N", "space_group": "P2_1/c", "property": "orbital make-up of the electronic states", "method": {"name": "r²SCAN, with Löwdin's projections of the states", "program": "our DFT code", "known_error": "In our tests on 61 crystals, our DFT code and VASP agreed within 0.05 eV on a centre and 1 point on a share nine times in ten, but another choice of orbitals often changes a share by 10 to 60% of itself, and typically moves a centre by 0.1 eV, or by 0.3 for an early metal's d and 0.7 for a metal's p."}, "notes": ["Our DFT code projects the states on free atoms' orbitals, made orthogonal by Löwdin's method, and our own script averages over energy, so counts and shares are approximate.", "A shell's centre is the mean energy of the middle 80% of its filled states, over all its element's atoms, and its marks are the means around their 10% and 90% points. Its count includes its share of the bonds, so a formally empty shell has one too.", "What a shell has below the lowest energy that is counted, as in the 2s bands of N, O and F, is left out, so its count can be short.", "Energies are from the Fermi level, and states are counted down to −12 eV. A shell may have gaps between its marks, so its centre is a mean and needn't be a level. Weight in a distant band can pull a mark far out, and the centre too.", "Densities of states are of both spins, and are converged to about 5%, except beside narrow peaks and in dips. Those at the Fermi level are averaged over about 0.1 eV, so beside a steep edge they take in its tail.", "The rest of the states lies in shells that aren't named, such as most elements' outer s, or in no orbital, as between the atoms. Most metals' empty p shells aren't projected on, so their neighbours' counts and shares take in part of that weight.", "The d shell of La is wide enough to take in part of the neighbours' states, so its weight in the filled states and at the Fermi level can be too high.", "The f shell of La is empty in the free atom, so its count is mixed in from other states, and its weight in the filled states and at the Fermi level depends much on the projection.", "These states are calculated without spin–orbit coupling, which would split Au 5d."], "structure": {"cell": {"a": 6.97, "b": 7.487, "c": 12.546, "beta": 123.38}, "sites": [["La", "4e", 0.1477, 0.0252, 0.263], ["La", "4e", 0.2556, 0.6903, 0.0587], ["La", "4e", 0.3683, 0.2037, 0.052], ["Co", "2a", 0, 0, 0], ["Au", "4e", 0.3009, 0.0858, 0.7572], ["N", "2d", 0.5, 0, 0.5]], "relaxed_in": "r²SCAN", "starting_structure": "a calculated one from the Alexandria database"}, "values": {"filled_shells": {"La 5d": {"electrons_per_atom": 2.1, "centre_eV": -1.73, "lower_mark_eV": -4.5, "upper_mark_eV": -0.2}, "La 4f": {"electrons_per_atom": 0.2, "centre_eV": -1.65, "lower_mark_eV": -4.4, "upper_mark_eV": -0.2}, "Co 3d": {"electrons_per_atom": 8.0, "centre_eV": -1.6, "lower_mark_eV": -1.9, "upper_mark_eV": -1.2}, "Au 5d": {"electrons_per_atom": 9.5, "centre_eV": -4.95, "lower_mark_eV": -5.1, "upper_mark_eV": -4.8}, "N 2p": {"electrons_per_atom": 3.9, "centre_eV": -3.07, "lower_mark_eV": -3.5, "upper_mark_eV": -1.5}}, "states_at_the_fermi_level_per_eV_per_atom": 0.92, "mean_states_per_eV_per_atom_in_ranges_from_the_fermi_level": {"−1.5 to 0 eV": 0.87, "−0.3 to 0 eV": 0.93, "0 to 0.3 eV": 0.73, "0 to 1.5 eV": 1.16}, "shares_at_the_fermi_level_percent": {"La 5d": 69, "La 4f": 6, "Co 3d": 5, "Au 5d": 1, "N 2p": 1, "the rest": 17}, "states_at_the_fermi_level_per_eV_per_atom_of_its_element": {"La 5d": 1.06, "La 4f": 0.1, "Co 3d": 0.47, "Au 5d": 0.067, "N 2p": 0.12}}, "ground_state": {"method": "r²SCAN", "program": "our DFT code", "energy_above_hull_meV_per_atom": 78, "magnetic_order": "none"}, "notes_on_the_results": {"notes": ["Within 1.5 eV of the Fermi level the density of states, per eV and atom and averaged over about 0.1 eV, is highest (1.67) at −1.40 eV. It stays above half of that from −1.98 to −1.23 eV, which reaches beyond those 1.5 eV. Within 1.5 eV of the Fermi level it is lowest (0.62) at −0.80 eV."]}, "run_times": {"this_property": ["Our DFT code, r²SCAN single point with density of states (20 atoms, 100 k-points, 630-point k-mesh for the density of states): 5.3 min on 16 vCPUs (Intel Xeon)."]}}